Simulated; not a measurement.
{"formula": "GdOS", "space_group": "Cmce", "property": "electric field gradients and quadrupole couplings", "method": {"name": "r²SCAN", "program": "dft", "known_error": "In our tests on 74 crystals, none a known magnet or with a U, 83 quadrupole couplings lay typically 10% from the measured ones, but small ones can be far off, and in four salts with nearly degenerate d orbitals Fe's Mössbauer splittings were mostly 1.6 to 3 times too large."}, "notes": ["The gradients are for atoms at rest. Vzz is the tensor's principal value of largest size. A coupling is the size of eQVzz/h, for the isotope's tabulated quadrupole moment Q (Stone, IAEA, INDC(NDS)-0833, 2021).", "Spin–orbit coupling is left out, which can move the gradients at and beside Gd. In our tests it moved some heavy elements' by next to nothing, and Bi's in Bi₂Se₃ by over half.", "The gradient at Gd is less sure than the known error says: in our tests on three metals, Gd's was 0.4 to 1.6 times the measured one.", "The gradients are those of the magnetic state, whose order, uneven filling of the orbitals or slight distortion can give a site a gradient or an asymmetry that the structure's symmetry forbids. Where it makes a site's atoms differ, the largest is given. An NQR line leaves out the hyperfine field of that order, which would split it.", "The remaining notes are on the crystal's structure and ground state.", "The gap in r²SCAN is typically 20 to 30% too narrow, by our tests.", "r²SCAN can choose the wrong magnetic order, or give one to a crystal that really has none."], "caution": "Some of these results are doubtful; see the notes after them.", "values": {"sites": {"Gd": {"Vzz_1e21_V_per_m2": 12.0, "asymmetry": 0.54, "isotope": "155Gd", "quadrupole_coupling_size_MHz": 367, "highest_NQR_line_MHz": 192}, "O": {"Vzz_1e21_V_per_m2": 0.94, "asymmetry": 0.83, "Vzz_axis": "at 88° to its shortest bond (to Gd)", "isotope": "17O", "quadrupole_coupling_size_MHz": 0.58, "highest_NQR_line_MHz": 0.157}, "S": {"Vzz_1e21_V_per_m2": 25.2, "asymmetry": 0.05, "isotope": "33S", "quadrupole_coupling_size_MHz": 42.3, "highest_NQR_line_MHz": 21.2}}}, "structure": {"cell": {"a": 12.595, "b": 5.73, "c": 5.719}, "sites": [["Gd", "8d", 0.1628, 0, 0], ["O", "8e", 0.25, 0.2425, 0.25], ["S", "8f", 0, 0.1288, 0.6295]], "relaxed_in": "r²SCAN", "starting_structure": "a calculated one from the Alexandria database"}, "ground_state": {"method": "r²SCAN", "program": "dft", "energy_above_hull_meV_per_atom": 23, "magnetic_order": "antiferromagnetic"}, "notes_on_the_results": {"notes": ["By Löwdin's projections, O's p orbital along the axis of Vzz holds 1.65 electrons, and the two across it 1.65 each on average. These counts move charge from anions to cations, so they compare only between sites with like neighbours, and to about 0.03 electron. In our tests an imbalance of under 0.2 electron followed the gradient poorly.", "Where the asymmetry is near 1, Vzz's sign and axis say little."]}, "run_times": {"this_property": ["r²SCAN single point with electric field gradients (12 atoms, 200 k-points, spin-polarised): 2.7 min on 4 vCPUs (Intel Xeon).", "r²SCAN single point (12 atoms, 200 k-points, spin-polarised): 3.9 min on 4 vCPUs (Intel Xeon).", "Together these used 26 vCPU-minutes."]}}